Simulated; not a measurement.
{"material": "amorphous In₇₆Sn₁₇Hf₇ oxide", "nominal_atomic_percent": {"Hf": 2.67, "In": 29.01, "O": 61.83, "Sn": 6.49}, "how_its_cells_were_made": "The learned potential PET-MAD-S 1.6 cooled 6 melts of about 99 atoms (starting temperature 3300 to 3600 K) at 72 to 660 K/ps, with its pressure corrected to DFT's, to 45% of their starting temperature, and then to 300 K in a few ps. VASP, in r²SCAN+rVV10 without spin, then relaxed each glass's atoms and volume at 0 K. Springs kept the hot anions from pairing. So fast a quench leaves more disorder than a real glass has, and the composition may really crystallise or unmix.", "cell": "Number 4 of 6. One cell's values scatter about the glass's.", "atoms_in_the_cell": {"Hf": 3, "In": 28, "O": 60, "Sn": 6}, "structure": {"method": "A learned potential's quench, last relaxed in r²SCAN+rVV10 by our DFT code.", "cubic_cell_side_angstrom": 10.87, "positions_angstrom": {"Hf": [[0.05, 5.15, 7.52], [6.39, 9.25, 3.43], [3.09, 5.54, 5.11]], "In": [[5.04, 2.88, 5.58], [4.36, 0.35, 2.1], [0.03, 3.6, 4.87], [9.16, 1.18, 10.46], [1.12, 9.36, 10.87], [9.7, 7.61, 8.8], [0.75, 0.39, 7.91], [3.56, 4.7, 8.48], [8.7, 1.98, 6.45], [6.36, 2.41, 8.63], [3.25, 6.75, 0.34], [5.84, 5.68, 3.06], [8.5, 8.27, 0.91], [8.45, 0.8, 3.4], [8.55, 9.35, 6.35], [8.67, 6.79, 4.08], [5.66, 3.65, 0.57], [3.99, 0.05, 6.62], [6.28, 6.86, 9.16], [8.5, 4.63, 10.24], [0.68, 1.17, 1.9], [7.5, 5.18, 6.71], [2.96, 3.8, 2.27], [0.57, 6.11, 2.15], [3.14, 8.65, 3.33], [4.02, 9.64, 9.58], [3.23, 1.63, 10.21], [8.9, 3.77, 2.52]], "O": [[2.98, 7.34, 6.17], [9.46, 1.76, 1.69], [0.73, 7.06, 7.68], [5.82, 8.66, 10.14], [1.96, 10.2, 6.18], [4.01, 4.46, 6.54], [1.59, 4.1, 8.68], [10.08, 5.16, 3.68], [4.43, 4.13, 3.99], [6.96, 3.19, 6.5], [4.37, 6.16, 9.6], [10.29, 8.21, 10.61], [4.49, 5.26, 1.43], [8.05, 0.93, 8.45], [9.16, 6.38, 7.13], [9.82, 8.26, 5.08], [1.3, 4.94, 5.91], [2.08, 5.32, 3.38], [7.32, 2.72, 10.56], [7.1, 7.48, 2.54], [5.88, 6.56, 7.12], [9.65, 3.83, 6.67], [9.01, 2.62, 4.27], [7.99, 6.74, 10.37], [10.34, 5.49, 9.44], [3.42, 1.55, 5.24], [2.04, 7.76, 1.71], [6.96, 4.71, 8.79], [1.63, 2.51, 0.55], [7.12, 4.48, 1.82], [0.21, 0.28, 9.9], [1.29, 8.31, 4.23], [10.53, 9.48, 7.36], [4.6, 9.56, 4.82], [4.24, 2.33, 1.43], [2.52, 8.26, 9.84], [5.43, 0.51, 9.72], [3.08, 10.71, 0.39], [4.81, 9.14, 2.15], [2.79, 0.45, 8.5], [7.28, 5.42, 4.61], [5.26, 1.53, 7.13], [9.91, 7.5, 2.4], [10.07, 4.66, 1.02], [0.43, 1.71, 6.25], [9.92, 2.95, 9.68], [8.13, 10.24, 0.06], [2.48, 10.85, 3.1], [8.12, 0.28, 5.49], [0.13, 10.09, 1.63], [10.69, 0.21, 4.03], [4.51, 6.93, 4.21], [4.88, 9.3, 7.59], [7.86, 8.74, 8.22], [6.95, 8.41, 5.23], [6.32, 0.41, 3.03], [1.84, 5.17, 0.64], [1.31, 2.55, 3.47], [4.49, 3.2, 9.63], [8.46, 9.64, 2.94]], "Sn": [[1.62, 0.87, 4.77], [0.57, 4.01, 10.46], [10.51, 9.2, 3.35], [1.08, 8.36, 6.25], [6.96, 10.16, 9.33], [5.03, 7.97, 6.05]]}}, "density": {"method": "The volume that VASP's r²SCAN+rVV10 gave after the learned potential's quench.", "known_error": "It was 4% from the measured density (root mean square) in 45 oxide glasses and dense films.", "g_per_cm3": 7.01}, "thermal_conductivity": {"method": "Calculated by the harmonic theory of Allen and Feldman, in r²SCAN+rVV10 without spin, by our plane-wave PAW DFT code. That relaxed the cell's atoms again at its volume, to 0.003 eV/Å, and found its force constants by perturbation theory, at 500 eV and Γ. They were interpolated to 4×4×4 wavevectors, with the long-ranged forces of the Born charges. A mode's diffusivity sums its couplings to the others by the heat flux, and we gave that sum's delta function a Gaussian's standard deviation of 1 meV, which is four spacings of the lower half of the modes. The modes have Bose–Einstein statistics, and the structure is frozen at every temperature. Anharmonicity, the long free paths of sound waves, any electrons' heat and a film's interfaces are left out.", "known_error": "It usually reads low, and it failed its check on films. For about 55 bulk oxide glasses at room temperature, it gave a median 0.8 of the measured value, and 0.65 to 1.1 for eight in ten. About a quarter of those were measured as diffusivities, which we multiplied by our own heat capacities. For 19 oxide and nitride films the median was 0.8 too, but that range was 0.5 to 1.6, and it predicted the changes between one laboratory's films no better than assuming none. In–Zn and In–Ga–Zn oxides read 0.45 to 0.75, and no oxide of Hf or Zr could be checked. Other temperatures are nearly unchecked, and the cold values can be much lower still, as Si₃N₄'s was at 100 K.", "cautions": ["Some of these results are doubtful; see the notes after them."], "at_300_k_w_per_m_k": 0.774, "along_x_y_and_z_at_300_k_w_per_m_k": [0.787, 0.791, 0.744], "by_temperature_w_per_m_k": {"100 K": 0.428, "150 K": 0.564, "200 K": 0.66, "250 K": 0.728, "300 K": 0.774, "400 K": 0.83, "500 K": 0.86, "600 K": 0.878}, "notes_on_the_results": {"cautions": ["In this cell, some interpolated modes away from Γ are imaginary, and are left out."]}}, "dielectric_response": {"method": "Perturbation theory in r²SCAN+rVV10 by our DFT code, on a shifted 2×2×2 mesh, with the ions' part from the harmonic modes at Γ. One soft mode can dominate that part in a cell.", "known_error": "These weren't themselves checked against measurements. In 356 oxide cells both constants were a median 2% above those of a method in VASP, whose static constant erred by about 25% against measured oxides. That one was 1.6 to 1.8 times too high for five of nine films with much La or Zr, and only 0.4 to 0.6 of the four highest measured constants, those of Nb₂O₅, SrTa₂O₆, LaLuO₃ and a bismuth borate.", "electronic_dielectric_constant": 4.39, "static_dielectric_constant": 17.3, "mean_born_charges_e": {"Hf": 4.73, "In": 3.3, "O": -2.18, "Sn": 3.98}}, "notes_on_the_results": {"remarks": ["3 of the 6 melts showed Bragg peaks at first, and ended amorphous only when cooled again, faster."]}, "run_times": ["r²SCAN+rVV10 relaxation, perturbation theory with a field and Allen–Feldman sums in our DFT code (97 atoms): 599 s on 16 vCPUs (AMD EPYC)."]}